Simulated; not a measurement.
{"fragment": "cyclo[CH(SiH2)CHCHCHCH]", "formula": "SiC5H7", "face": "C49-TiSi₂(021)", "about": "Part of a network of reactions for the thermal atomic layer deposition of TiSi2 on itself. The slab was cut from the crystal at rev-vdW-DF2's lattice (a = 3.537, b = 13.585, c = 3.572 Å), and is 8.6 Å thick, with its lowest 56% of atoms held and Si outermost. In rev-vdW-DF2 it had the lowest surface energy, by only 0.1%, of 34 endings of 9 low-index faces that aren't polar, each in its smallest cell, at chemical potentials midway between those of the film's equilibria with its two neighbouring solids. In rev-vdW-DF2's tests of this slab with Cl, CO and an adatom, a finer k-mesh than the energies' moved an energy of adsorption by up to 0.010 eV (0.7%), a wider cell (where the site was the same) by 0.01 eV (0.8%), and more held layers by 0.04 eV (3.3%), where the percentages are of those energies' mean size. By rev-vdW-DF2's static energies this ending would take up more Si even at the film's Si-poor limit, so a lone fragment here binds to a face that would probably be partly covered. The solid TiSi2 of a cycle's reactions is the usual form, against which this one's static energy is -0.015 eV an atom in rev-vdW-DF2. The film is taken to be this form of the crystal, though it may grow in another, or be amorphous.", "method": "Plane-wave PAW DFT. rev-vdW-DF2 made the structures and vibrations, from starts that learned potentials proposed, and r²SCAN+rVV10, optB88-vdW and RPBE are single points on those structures. optB88-vdW is close kin to rev-vdW-DF2, so their agreement shows little, and RPBE has no dispersion, so it binds large fragments too weakly. A star marks what is adsorbed. Each fragment is alone in its cell on a clean face, where a film that grows is crowded and rough. Energies are electronic, with no zero-point energy unless they say so. The slab is Ti30Si60, with its lowest 50 atoms held, in a cell of 1.36 nm² by 25 Å, with a dipole correction. Its k-mesh is 2×2 shifted for structures and 3×3 for energies, which are extrapolated from a Gaussian smearing of 0.2 eV. Each energy had a search for lower electronic states. rev-vdW-DF2's also tested for a magnet, and the other methods have spin only where it found one. Free molecules and solids were relaxed in rev-vdW-DF2 too, in cells and meshes of their own, and each method has one cutoff for them and the slab. Atoms count as bonded within 1.22 times the sum of their covalent radii plus 0.1 Å, and hollows of different stacking aren't told apart. Wavenumbers are with the slab held still, so by the reduced mass the stretch of a bond to one of its atoms is too low, by up to about half where that atom is much the lighter.", "search": "The learned potential PET-MAD relaxed 112 starts, which were made by docking it at random sites. It then tried 96 changes to the lowest. Another learned potential relaxed 144 more starts. DFT relaxed 5 of the proposed structures.", "known_errors": ["Against 9 binding energies of H, O and small molecules on Ru, Rh and Ir, derived from measurements, the mean absolute error was 0.33 eV (29% of the mean size) in rev-vdW-DF2, 0.49 (43%) in r²SCAN+rVV10, 0.33 (29%) in optB88-vdW and 0.29 (25%) in RPBE. In rev-vdW-DF2, all of them were too strong. RPBE's error is mostly that of NH₃ and two alkanes, which it binds too weakly or not at all. In rev-vdW-DF2, 7 differences between them of over 0.2 eV (0.61 on average) were 25% off, and 100% had the right sign. So rev-vdW-DF2 missed our pass mark (0.2 eV and 25%, with differences under 50% off and 85% right in sign). Trends between faces are barely tested. No measured case had a halogen, a precursor or a large ligand, or was on Mo or a compound.", "A random 75 early fragments were searched again, about three times as hard and from another seed. In rev-vdW-DF2 that found a state over 0.1 eV lower (3% of a mean formation energy) in 6 of them, by at most 0.8 eV. The larger ones among them had had about 50 to 65 starts on PET-MAD, where later ones have 112."], "first_starts_that_became_something_else_on_PET-MAD": {"[CH]1[CH][CH]2[SiH2][CH]2[CH]1*": 16, "cyclo[CH(SiH)CHCHCHCH]* + H*": 4, "cyclo[CCHCH(SiH2)CHCH]* + H*": 1, "(Cp)* + SiH2*": 1}, "formation_energy_eV": {"reaction": "SiH4(g) + 5 CH4(g) → cyclo[CH(SiH2)CHCHCHCH]* + 8.5 H2(g)", "rev-vdW-DF2": 4.62, "r²SCAN+rVV10": 5.21, "optB88-vdW": 4.81, "RPBE": 6.76, "range": "2.14 eV, 40% of their mean size (0.59 eV without RPBE)", "signs": "agree"}, "in_rev-vdW-DF2": {"bonded": "Si to 1 Si and 2 Ti; H to 1 Ti; C to 1 Si (×4)", "bonds_to_the_slab_Å": {"Si1–Si(s)": [2.66], "Si1–Ti(s)": [2.72, 2.87], "H3–Ti(s)": [1.93], "C6–Si(s)": [1.95], "C8–Si(s)": [2.02], "C10–Si(s)": [2.02], "C12–Si(s)": [1.95]}, "own_bonds_Å": {"Si1–H2": 1.51, "Si1–H3": 1.62, "Si1–C4": 1.96, "C4–C6": 1.54, "C6–C8": 1.56, "C8–C10": 1.57, "C4–C12": 1.53, "C10–C12": 1.55}, "bader_charge_e": -2.5, "bader_charges_e": {"Si1": 1.49, "C4": -0.56, "C6": -0.57, "C8": -0.54, "C10": -0.54, "C12": -0.57}, "work_function_eV": {"clean": 4.95, "with_it": 4.42}, "d_band_centre_of_the_bonded_atoms_when_clean_eV": 1.01, "largest_move_of_a_slab_atom_Å": 0.25, "poses_and_their_eV_above_it_on_the_structures_mesh": [["Si to 1 Si and 2 Ti; H to 1 Ti; C to 1 Si (×4)", 0.0], ["Si to 1 Si and 1 Ti; H to 1 Ti; C to 1 Si (×2); C to 1 Ti; C to 1 Si and 1 Ti", 0.18], ["Si to 1 Si and 1 Ti; H to 1 Ti (×2); C to 1 Si and 1 Ti; C to 1 Si", 0.18], ["Si to 1 Si and 1 Ti; H to 1 Ti; C to 1 Si (×2)", 0.18]], "structure_Å": "Si1 0.00 0.00 1.13; H2 0.64 0.61 2.36; H3 -1.12 1.14 0.88; C4 -1.27 -1.31 1.84; H5 -1.21 -1.22 2.94; C6 -2.72 -1.11 1.38; H7 -3.25 -0.39 2.02; C8 -3.39 -2.52 1.45; H9 -3.94 -2.60 2.40; C10 -2.22 -3.56 1.46; H11 -2.26 -4.13 2.41; C12 -0.91 -2.74 1.41; H13 -0.13 -3.18 2.06; Ti(s) 1.57 -0.64 -1.00; Ti(s) -1.03 1.64 -0.98; Si(s) 1.50 1.86 -0.03; Si(s) -2.88 -0.40 -0.43; Si(s) -4.84 -2.92 0.11; Si(s) -2.43 -5.04 0.10; Si(s) -0.13 -2.69 -0.37"}, "run_times": ["a search for a fragment's poses with the learned potential PET-MAD (103 atoms): 698 s on 16 vCPUs (AMD EPYC).", "relaxations with a learned potential, and not DFT (103 atoms): 26 s on one shared H100.", "rev-vdW-DF2 relaxation of a slab, 6 runs (90 to 103 atoms): 52 to 216 s each on 16 vCPUs (AMD EPYC, Intel Xeon).", "rev-vdW-DF2 single point on a slab, with a search for lower electronic states, 3 runs (90 to 103 atoms): 31 to 474 s each on 16 vCPUs (AMD EPYC, Intel Xeon).", "r²SCAN+rVV10 single point on a slab, with a search for lower electronic states, 2 runs (90 to 103 atoms): 119 to 357 s each on 16 vCPUs (AMD EPYC, Intel Xeon).", "optB88-vdW single point on a slab, with a search for lower electronic states, 2 runs (90 to 103 atoms): 33 to 116 s each on 16 vCPUs (AMD EPYC, Intel Xeon).", "RPBE single point on a slab, with a search for lower electronic states, 2 runs (90 to 103 atoms): 42 to 44 s each on 16 vCPUs (AMD EPYC).", "rev-vdW-DF2 force constants of an adsorbate by finite differences in the DFT code, 3 runs (103 atoms): 427 to 702 s each on 16 vCPUs (AMD EPYC, Intel Xeon)."]}